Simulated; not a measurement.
{"series": "Al(CH3)F*, on the clean faces of conductors", "what_changes": "the face", "about": "These values are gathered from the members' own records, and the series may have further members that aren't given here. A pair of members is compared in the methods that have both. The methods disagree on it if two put it in opposite orders, each by more than any stated margin, and it's otherwise too close to tell if one is within that margin. Signs are counted likewise. A percentage is null where the mean size is within the margin. Agreement between methods doesn't show that they're right.", "quantities": [{"quantity": "the energy of Al(solid) + CH4(g) + HF(g) → Al(CH3)F* + H2(g), in eV", "methods_and_checks": ["Plane-wave PAW DFT. rev-vdW-DF2 made the structures and vibrations, from starts that learned potentials proposed, and r²SCAN+rVV10, optB88-vdW and RPBE are single points on those structures. optB88-vdW is close kin to rev-vdW-DF2, so their agreement shows little, and RPBE has no dispersion, so it binds large fragments too weakly. A star marks what is adsorbed. Each fragment is alone in its cell on a clean face, where a film that grows is crowded and rough. Energies are electronic, with no zero-point energy unless they say so. Against 9 binding energies of H, O and small molecules on Ru, Rh and Ir, derived from measurements, the mean absolute error was 0.33 eV (29% of the mean size) in rev-vdW-DF2, 0.49 (43%) in r²SCAN+rVV10, 0.33 (29%) in optB88-vdW and 0.29 (25%) in RPBE. In rev-vdW-DF2, all of them were too strong. RPBE's error is mostly that of NH₃ and two alkanes, which it binds too weakly or not at all. In rev-vdW-DF2, 7 differences between them of over 0.2 eV (0.61 on average) were 25% off, and 100% had the right sign. So rev-vdW-DF2 missed our pass mark (0.2 eV and 25%, with differences under 50% off and 85% right in sign). Trends between faces are barely tested. No measured case had a halogen, a precursor or a large ligand, or was on Mo or a compound. In all 26 whole reactions that were checked against tabulated enthalpies (of metal halides, carbonyls and RuO₄), all four methods put the way from the gaseous precursor to the film too far uphill, by a mean 1.6 to 1.9 eV a molecule (47% to 57% of the mean size). Their spread doesn't show this error, and how it's shared among the steps is unknown."], "members": [{"member": "Al₃Ta(110)", "rev-vdW-DF2": -1.72, "r²SCAN+rVV10": -1.83, "optB88-vdW": -1.9, "RPBE": -1.18}, {"member": "Al₃Ti(110)", "rev-vdW-DF2": -1.93, "r²SCAN+rVV10": -2.04, "optB88-vdW": -2.11, "RPBE": -1.4}, {"member": "CoAl(110)", "rev-vdW-DF2": -2.32, "r²SCAN+rVV10": -2.4, "optB88-vdW": -2.53, "RPBE": -1.71}, {"member": "D0₂₃-ZrAl₃(110)", "rev-vdW-DF2": -1.92, "r²SCAN+rVV10": -1.99, "optB88-vdW": -2.1, "RPBE": -1.42}, {"member": "IrAl(110)", "rev-vdW-DF2": -2.76, "r²SCAN+rVV10": -2.95, "optB88-vdW": -2.98, "RPBE": -2.14}, {"member": "Mo(110)", "note": "In DFT 1 of its 5 starts didn't stay whole, and the lowest of those became AlF* + CH3*, so this minimum may be a high and short-lived one, whose energy is no guide to how strongly the face binds it.", "rev-vdW-DF2": -2.08, "r²SCAN+rVV10": -2.21, "optB88-vdW": -2.29, "RPBE": -1.49}, {"member": "Mo(111)", "note": "In DFT 1 of its 4 starts didn't stay whole, and the lowest of those became AlF* + CH3*, so this minimum may be a high and short-lived one, whose energy is no guide to how strongly the face binds it.", "rev-vdW-DF2": -3.01, "r²SCAN+rVV10": -3.36, "optB88-vdW": -3.12, "RPBE": -2.25}, {"member": "Mo(321)", "rev-vdW-DF2": -2.76, "r²SCAN+rVV10": -3.0, "optB88-vdW": -2.89, "RPBE": -2.06}, {"member": "NiAl(100)", "rev-vdW-DF2": -2.31, "r²SCAN+rVV10": -2.43, "optB88-vdW": -2.55, "RPBE": -1.82}, {"member": "NiAl(110)", "rev-vdW-DF2": -2.09, "r²SCAN+rVV10": -2.26, "optB88-vdW": -2.29, "RPBE": -1.48}, {"member": "Ni₂Al₃(10-11)", "rev-vdW-DF2": -1.86, "r²SCAN+rVV10": -1.97, "optB88-vdW": -2.09, "RPBE": -1.41}, {"member": "Pt(111)", "note": "It is 0.49 eV higher in rev-vdW-DF2 in the lowest pose found with no bond past the usual limit. In DFT 2 of its 5 starts didn't stay whole, and the lowest of those became AlF* + CH3*, so this minimum may be a high and short-lived one, whose energy is no guide to how strongly the face binds it.", "rev-vdW-DF2": -3.12, "r²SCAN+rVV10": -3.45, "optB88-vdW": -3.3, "RPBE": -2.23}, {"member": "Rh(100)", "rev-vdW-DF2": -2.68, "r²SCAN+rVV10": -3.01, "optB88-vdW": -2.77, "RPBE": -1.7}, {"member": "Rh(111)", "note": "In DFT 1 of its 5 starts didn't stay whole, and the lowest of those became AlF* + CH3*, so this minimum may be a high and short-lived one, whose energy is no guide to how strongly the face binds it.", "rev-vdW-DF2": -2.58, "r²SCAN+rVV10": -2.82, "optB88-vdW": -2.75, "RPBE": -1.73}, {"member": "Rh(211)", "note": "In DFT 1 of its 3 starts didn't stay whole, and the lowest of those became AlF* + CH3*, so this minimum may be a high and short-lived one, whose energy is no guide to how strongly the face binds it.", "rev-vdW-DF2": -2.78, "r²SCAN+rVV10": -3.05, "optB88-vdW": -2.95, "RPBE": -1.88}, {"member": "RhAl(110)", "rev-vdW-DF2": -2.47, "r²SCAN+rVV10": -2.6, "optB88-vdW": -2.69, "RPBE": -1.84}, {"member": "Ru(0001)", "note": "In DFT 1 of its 5 starts didn't stay whole, and the lowest of those became AlF* + CH3*, so this minimum may be a high and short-lived one, whose energy is no guide to how strongly the face binds it.", "rev-vdW-DF2": -2.35, "r²SCAN+rVV10": -2.57, "optB88-vdW": -2.48, "RPBE": -1.5}, {"member": "RuAl(100)", "rev-vdW-DF2": -1.61, "r²SCAN+rVV10": -1.67, "optB88-vdW": -1.86, "RPBE": -1.08}, {"member": "RuAl(110)", "note": "In DFT 1 of its 5 starts didn't stay whole, and the lowest of those became AlF* + CH3*, so this minimum may be a high and short-lived one, whose energy is no guide to how strongly the face binds it.", "rev-vdW-DF2": -2.31, "r²SCAN+rVV10": -2.52, "optB88-vdW": -2.45, "RPBE": -1.59}, {"member": "W(110)", "note": "In DFT 1 of its 5 starts didn't stay whole, and the lowest of those became AlF* + CH3*, so this minimum may be a high and short-lived one, whose energy is no guide to how strongly the face binds it.", "rev-vdW-DF2": -2.2, "r²SCAN+rVV10": -2.4, "optB88-vdW": -2.39, "RPBE": -1.62}, {"member": "γ-TiAl(110)", "rev-vdW-DF2": -2.05, "r²SCAN+rVV10": -2.19, "optB88-vdW": -2.24, "RPBE": -1.54}], "agreement": {"margin": 0.05, "all methods but RPBE": {"on_each_member's_sign": {"agree": 21, "disagree": 0}, "on_each_pair's_order": {"agree": 187, "disagree": 4, "too_close_to_tell": 19}}, "all methods": {"on_each_member's_sign": {"agree": 21, "disagree": 0}, "on_each_pair's_order": {"agree": 172, "disagree": 13, "too_close_to_tell": 25}}, "r²SCAN+rVV10 against rev-vdW-DF2": {"on_each_member's_sign": {"agree": 21, "disagree": 0}, "on_each_pair's_order": {"agree": 190, "disagree": 1, "too_close_to_tell": 19}, "mean_difference": -0.181, "mean_absolute_difference_as_percent_of_the_mean_size": 7.8, "mean_absolute_difference_in_changes_between_members_as_percent_of_their_mean_size": 20.6}, "optB88-vdW against rev-vdW-DF2": {"on_each_member's_sign": {"agree": 21, "disagree": 0}, "on_each_pair's_order": {"agree": 193, "disagree": 0, "too_close_to_tell": 17}, "mean_difference": -0.182, "mean_absolute_difference_as_percent_of_the_mean_size": 7.8, "mean_absolute_difference_in_changes_between_members_as_percent_of_their_mean_size": 10.0}, "RPBE against rev-vdW-DF2": {"on_each_member's_sign": {"agree": 21, "disagree": 0}, "on_each_pair's_order": {"agree": 179, "disagree": 5, "too_close_to_tell": 26}, "mean_difference": 0.659, "mean_absolute_difference_as_percent_of_the_mean_size": 28.3, "mean_absolute_difference_in_changes_between_members_as_percent_of_their_mean_size": 36.3}}}]}